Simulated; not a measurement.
{"material": "amorphous SiO₂/largely crystalline HfO₂ with an oxide layer of 50% B and 50% Pa, at 3.6×10¹⁴ cations/cm²", "family": "thinner and thicker dipole layers between amorphous silica and largely crystalline hafnia", "design": {"dopant": "Pa", "codopant": "B", "share": 50, "cations": 4}, "added_cations_1e14_per_cm2": {"B": 1.81, "Pa": 1.81}, "method": "Learned potentials made this structure. NEP89 quenched the two films, and PET-MAD relaxed them, and then, with every mass set to 25 u, melted the middle of the stack at 5000 K, held it at 3200 K for 4.5 ps, cooled it to 1400 K in 9 ps and then to 100 K, and relaxed it. r²SCAN at 500 eV (PAW, Γ point, dipole correction) then relaxed it for up to 12 steps, towards 0.12 eV/Å. Atoms tagged 0 stayed where the potentials put them, and those tagged 2 moved as one body. The undoped stacks' and crystalline oxides' values were calculated beforehand in the DFT code, with the same PAW files. A threshold shift is the vacuum step of a blank, which is the same stack with a layer of HfO₂, less this stack's. The blank's layer has as many cations as this one. What HSE06 adds to the blank is taken from a blank with eight. No cell was tested for whether bonds still join the silica to the hafnia.", "check_against_measurements": "At this dose the method failed its check. With La, Al and Y, mean shifts from the blank were 0.165 V off, where predicting no shift gives 0.166, though the three came out in the measured order. From the stack with no layer, which wasn't the check's zero, they were 0.05 V off. The measured values were interpolated or scaled from other doses, and the other elements and quantities are unchecked at this one. No measured shift was compared for B. No measured shift was compared for Pa.", "limits": "There is no silicon channel, gate metal or fixed charge, and the layer was put at the interface by hand. The potentials have no explicit long-range electrostatics. PET-MAD's energies favour large dipoles more than r²SCAN's do, so it probably exaggerates differences between layers. The slab's free faces can set its gap. The melt's height is fixed by an assumed volume for each oxide, which the added thickness mostly repeats.", "note": "This is one small glass. Its step scatters from glass to glass by 0.6 to 1.2 V, depending on the layer, so only the mean of many is a prediction. A state's shares are as the DFT code divides it among the atoms, and another division would give other shares.", "zero_of_the_shifts": "The blank only adds HfO₂ to HfO₂, which should shift nothing, yet its vacuum step lies 0.21 ± 0.05 V from that of the stack with no layer, for an unknown cause. So the zero of these shifts is unsure by about that much, and those from the blank were mostly more negative than the measured ones.", "threshold_shift_of_all_cells_V": {"mean": -0.231, "standard_error": 0.065, "cells": 126, "mean_from_the_stack_with_no_layer": -0.014}, "r2SCAN": {"vacuum_step_hafnia_less_silica_eV": -1.952, "slab_gap_eV": 3.424, "highest_filled_state_shares": {"O": 0.93, "Si": 0.0, "Hf": 0.03, "B": 0.0, "Pa": 0.04}, "lowest_empty_state_shares": {"O": 0.09, "Si": 0.0, "Hf": 0.01, "B": 0.0, "Pa": 0.9}, "threshold_shift_V": -0.523, "largest_force_left_eV_per_angstrom": 0.788, "dopants": {"B": {"effective_coordination_number": 2.98, "oxygen_bond_angstrom": 1.387, "share_of_its_oxygens_on_Si": 0.33, "share_of_its_oxygens_on_Hf": 0.5}, "Pa": {"effective_coordination_number": 4.6, "oxygen_bond_angstrom": 2.129, "share_of_its_oxygens_on_Si": 0.27, "share_of_its_oxygens_on_Hf": 0.64}}, "Si_O_Si_bridges": 45, "oxygens_on_one_Si": 6, "O_O_bonds": 0}, "structure_from_the_learned_potentials": {"cell_angstrom": [10.5, 10.5, 28.0], "elements": "O O O O O O Si Si Si O O O Si O Si Si Si Si O O O O O Si O O O Si O O Si O O O Si O O O Si O O Si O O O O O Si Si O Si O O O O O Si O O Si O Si O Si Si Si O O Si O O O O Hf Hf O Hf Hf O O Hf O O O Hf O O O O O O O Hf O Hf O O O O O Hf Hf O O O Hf Hf Hf O Hf O Hf O O O Hf O Hf O O O O O Hf O O O O O Hf O O Hf O Hf O O O Hf O O Hf Hf O O O O B O O O Pa O B Pa O", "tags": "110011000000110100011000011101011011011011000001000010111000010101010111122221121222212121222121212221222112111121121212212111122212111111112212111111111111", "positions_angstrom": [[0.287, 5.68, 12.592], [3.562, 8.246, 10.127], [2.245, 6.961, 6.035], [9.739, 0.756, 5.249], [10.443, 1.467, 10.486], [7.342, 10.212, 9.94], [4.377, 3.445, 6.817], [8.325, 4.834, 6.597], [2.793, 5.748, 6.964], [3.972, 4.904, 6.185], [1.731, 2.239, 8.887], [9.006, 8.667, 5.577], [5.033, 10.215, 12.146], [4.24, 8.85, 12.548], [6.05, 4.673, 8.825], [7.7, 0.216, 11.452], [5.438, 9.182, 6.653], [8.047, 7.608, 6.374], [8.058, 1.578, 7.02], [2.108, 2.325, 11.68], [3.786, 6.241, 11.255], [2.16, 9.079, 7.786], [0.265, 2.458, 6.825], [9.608, 6.411, 8.608], [4.755, 3.789, 8.377], [6.767, 3.963, 10.121], [1.898, 7.697, 12.451], [0.084, 10.458, 11.09], [3.973, 8.956, 5.978], [8.871, 4.103, 11.708], [6.451, 1.424, 6.897], [7.535, 1.834, 11.548], [10.333, 7.703, 14.236], [10.213, 9.863, 7.456], [10.106, 5.029, 11.268], [0.648, 4.099, 10.433], [1.187, 9.284, 5.378], [5.587, 6.154, 9.339], [1.506, 1.406, 12.919], [9.506, 5.06, 7.71], [9.526, 6.116, 10.193], [1.021, 6.833, 13.515], [5.422, 9.258, 8.296], [1.712, 4.614, 7.436], [3.032, 2.526, 6.703], [6.487, 8.022, 6.247], [5.645, 2.652, 6.185], [4.102, 6.743, 9.68], [9.346, 2.083, 6.159], [3.34, 6.514, 8.276], [2.411, 8.58, 6.25], [6.914, 4.845, 7.444], [6.623, 10.021, 12.445], [8.411, 7.38, 7.983], [0.508, 9.439, 9.922], [9.161, 10.125, 11.766], [1.144, 2.56, 10.375], [0.404, 7.352, 8.379], [8.251, 6.157, 5.66], [1.647, 2.975, 7.458], [6.047, 0.08, 6.094], [3.324, 7.794, 11.706], [5.942, 1.275, 8.43], [7.406, 3.45, 11.552], [10.173, 9.781, 5.835], [5.858, 10.431, 9.322], [8.738, 3.546, 5.676], [4.849, 0.077, 10.561], [0.667, 8.96, 8.4], [2.351, 1.38, 14.296], [1.247, 10.446, 12.229], [4.559, 1.046, 12.911], [8.387, 4.31, 14.51], [2.016, 4.382, 21.219], [9.013, 4.376, 21.225], [0.264, 0.24, 20.927], [0.269, 6.965, 22.32], [7.414, 8.251, 18.581], [5.496, 9.045, 19.029], [7.267, 5.491, 20.94], [9.149, 0.022, 16.942], [7.267, 0.242, 20.934], [5.518, 5.822, 22.751], [0.248, 2.962, 20.736], [3.765, 1.712, 22.32], [1.885, 6.864, 18.074], [2.014, 0.572, 22.737], [5.605, 1.58, 18.607], [5.513, 3.01, 22.704], [4.61, 6.697, 17.487], [2.024, 8.265, 22.683], [3.783, 8.214, 20.732], [0.26, 1.714, 22.319], [0.477, 9.497, 17.131], [3.774, 6.968, 22.319], [0.033, 1.984, 13.292], [9.02, 8.263, 22.697], [9.146, 6.911, 18.973], [2.02, 5.826, 22.743], [2.008, 3.012, 22.686], [5.519, 9.627, 21.215], [0.301, 8.066, 18.569], [9.016, 0.567, 22.745], [3.769, 0.242, 20.925], [5.524, 8.264, 22.695], [7.241, 2.777, 18.675], [5.301, 0.067, 17.321], [5.519, 4.376, 21.228], [3.553, 1.524, 16.995], [3.666, 3.02, 18.521], [1.977, 4.078, 19.09], [5.649, 5.112, 16.778], [5.511, 0.567, 22.743], [1.216, 3.938, 15.033], [5.485, 3.069, 16.05], [7.263, 1.714, 22.327], [3.474, 4.387, 16.901], [9.015, 9.626, 21.218], [1.967, 9.314, 19.152], [9.022, 5.82, 22.749], [3.773, 2.963, 20.739], [3.599, 9.428, 17.212], [3.771, 5.489, 20.935], [2.006, 0.26, 17.572], [8.656, 1.344, 15.533], [5.44, 4.154, 18.948], [7.49, 4.071, 17.171], [9.007, 3.01, 22.703], [7.261, 2.96, 20.742], [2.017, 9.631, 21.212], [9.102, 9.417, 19.007], [0.266, 5.488, 20.934], [3.641, 7.928, 18.562], [8.892, 1.648, 18.414], [0.256, 2.802, 18.639], [9.015, 4.135, 19.181], [0.464, 1.548, 16.905], [8.96, 8.719, 15.914], [1.757, 5.366, 16.417], [7.157, 6.616, 17.409], [0.263, 8.213, 20.734], [7.272, 6.967, 22.326], [8.88, 5.503, 17.595], [7.273, 8.212, 20.737], [7.207, 9.894, 17.361], [1.99, 6.379, 14.744], [5.404, 0.383, 15.405], [9.823, 7.771, 15.507], [6.599, 3.915, 12.924], [6.228, 5.281, 14.875], [10.221, 6.778, 16.48], [9.975, 2.888, 15.105], [0.051, 4.276, 17.192], [7.088, 4.524, 14.117], [4.389, 2.069, 14.735], [1.972, 1.599, 19.015]]}, "structure_after_r2SCAN": {"cell_angstrom": [10.5, 10.5, 28.0], "elements": "O O O O O O Si Si Si O O O Si O Si Si Si Si O O O O O Si O O O Si O O Si O O O Si O O O Si O O Si O O O O O Si Si O Si O O O O O Si O O Si O Si O Si Si Si O O Si O O O O Hf Hf O Hf Hf O O Hf O O O Hf O O O O O O O Hf O Hf O O O O O Hf Hf O O O Hf Hf Hf O Hf O Hf O O O Hf O Hf O O O O O Hf O O O O O Hf O O Hf O Hf O O O Hf O O Hf Hf O O O O B O O O Pa O B Pa O", "tags": "110011000000110100011000011101011011011011000001000010111000010101010111122221121222212121222121212221222112111121121212212111122212111111112212111111111111", "positions_angstrom": [[0.226, 5.669, 12.503], [3.506, 8.253, 10.103], [2.245, 6.961, 6.035], [9.739, 0.756, 5.249], [10.391, 1.399, 10.404], [7.327, 10.147, 9.928], [4.377, 3.445, 6.817], [8.325, 4.834, 6.597], [2.793, 5.748, 6.964], [3.972, 4.904, 6.185], [1.731, 2.239, 8.887], [9.006, 8.667, 5.577], [4.971, 10.294, 12.094], [4.129, 8.962, 12.523], [6.05, 4.673, 8.825], [7.682, 0.153, 11.432], [5.438, 9.182, 6.653], [8.047, 7.608, 6.374], [8.058, 1.578, 7.02], [2.018, 2.383, 11.601], [3.79, 6.302, 11.293], [2.16, 9.079, 7.786], [0.265, 2.458, 6.825], [9.608, 6.411, 8.608], [4.755, 3.789, 8.377], [6.828, 3.936, 10.064], [1.836, 7.707, 12.438], [0.046, 10.412, 11.061], [3.973, 8.956, 5.978], [8.81, 4.078, 11.826], [6.451, 1.424, 6.897], [7.595, 1.779, 11.453], [10.069, 7.799, 13.891], [10.213, 9.863, 7.456], [10.0, 5.013, 11.23], [0.455, 4.048, 10.345], [1.187, 9.284, 5.378], [5.573, 6.134, 9.384], [1.427, 1.429, 12.795], [9.506, 5.06, 7.71], [9.409, 6.101, 10.182], [0.842, 6.882, 13.425], [5.422, 9.258, 8.296], [1.712, 4.614, 7.436], [3.032, 2.526, 6.703], [6.487, 8.022, 6.247], [5.645, 2.652, 6.185], [4.088, 6.751, 9.689], [9.346, 2.083, 6.159], [3.34, 6.514, 8.276], [2.411, 8.58, 6.25], [6.914, 4.845, 7.444], [6.552, 10.056, 12.427], [8.411, 7.38, 7.983], [0.482, 9.37, 9.932], [9.139, 10.072, 11.767], [1.042, 2.542, 10.307], [0.404, 7.352, 8.379], [8.251, 6.157, 5.66], [1.647, 2.975, 7.458], [6.047, 0.08, 6.094], [3.262, 7.851, 11.694], [5.942, 1.275, 8.43], [7.385, 3.368, 11.475], [10.173, 9.781, 5.835], [5.86, 10.425, 9.3], [8.738, 3.546, 5.676], [4.813, 0.062, 10.498], [0.667, 8.96, 8.4], [2.264, 1.461, 14.151], [1.253, 10.447, 12.151], [4.537, 1.253, 12.672], [7.835, 4.619, 14.588], [1.376, 4.33, 20.732], [8.373, 4.324, 20.738], [-0.376, 0.188, 20.44], [-0.371, 6.913, 21.833], [6.802, 8.26, 18.102], [4.858, 8.948, 18.505], [6.627, 5.439, 20.453], [8.526, 0.102, 16.327], [6.627, 0.19, 20.447], [4.878, 5.77, 22.264], [-0.392, 2.91, 20.249], [3.125, 1.66, 21.833], [1.183, 6.82, 17.76], [1.374, 0.52, 22.25], [4.829, 1.403, 18.591], [4.872, 2.958, 22.218], [3.658, 6.505, 17.006], [1.384, 8.213, 22.196], [3.143, 8.162, 20.245], [-0.38, 1.662, 21.832], [-0.176, 9.553, 16.635], [3.134, 6.915, 21.833], [-0.086, 1.91, 13.125], [8.379, 8.21, 22.21], [8.445, 6.885, 18.479], [1.38, 5.773, 22.256], [1.367, 2.96, 22.199], [4.879, 9.575, 20.729], [-0.4, 8.069, 18.053], [8.375, 0.515, 22.258], [3.128, 0.19, 20.438], [4.884, 8.212, 22.208], [6.545, 2.586, 18.159], [4.71, 0.092, 17.015], [4.878, 4.324, 20.741], [3.032, 1.41, 16.624], [3.109, 2.777, 18.157], [1.43, 4.07, 18.438], [4.987, 5.082, 16.642], [4.87, 0.515, 22.256], [0.943, 3.924, 14.777], [5.458, 2.2, 16.395], [6.623, 1.661, 21.84], [3.183, 4.01, 16.379], [8.374, 9.574, 20.731], [1.311, 9.297, 18.647], [8.382, 5.768, 22.262], [3.133, 2.911, 20.252], [2.984, 9.406, 16.766], [3.131, 5.437, 20.448], [1.381, 0.245, 17.067], [8.212, 1.552, 14.952], [4.781, 4.093, 18.545], [6.771, 4.167, 16.959], [8.366, 2.958, 22.216], [6.621, 2.908, 20.255], [1.377, 9.579, 20.725], [8.487, 9.4, 18.523], [-0.375, 5.436, 20.447], [2.935, 7.939, 18.107], [8.298, 1.638, 17.895], [-0.409, 2.82, 18.141], [8.485, 4.12, 18.689], [-0.096, 1.636, 16.391], [8.374, 8.905, 15.21], [1.5, 5.203, 16.318], [6.41, 6.678, 16.9], [-0.377, 8.161, 20.247], [6.631, 6.915, 21.84], [8.246, 5.516, 17.051], [6.633, 8.159, 20.25], [6.635, 9.977, 16.941], [1.63, 6.417, 14.76], [4.756, 0.173, 15.0], [9.301, 7.92, 15.034], [6.489, 3.732, 12.78], [5.391, 4.438, 14.693], [9.491, 6.997, 16.101], [9.614, 3.055, 14.643], [-0.528, 4.355, 16.702], [6.623, 4.327, 14.036], [4.281, 2.082, 14.567], [1.331, 1.551, 18.551]]}, "run_times": ["melt and quench of 2 cells with the learned potential PET-MAD, 64 runs (156 atoms): 2,902 to 4,770 s each on 4 vCPUs (AMD EPYC).", "r²SCAN relaxation, 127 runs (156 atoms): 248 to 3,036 s each on 16 vCPUs (AMD EPYC, Intel Xeon).", "HSE06 single point, 4 runs (156 atoms): 382 to 562 s each on 16 vCPUs (AMD EPYC)."]}